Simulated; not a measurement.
{"formula": "Sr3ZrTi2O9", "space_group": "C2/m", "property": "refractive index and optical absorption", "method": {"name": "r²SCAN by independent particles, moved to HSE06's gap, without excitons, local fields, phonons or spin–orbit coupling", "program": "dft", "known_error": "In our tests on 54 crystals with direct gaps over 1.2 eV, it missed the refractive index measured below the gap by 3% on average, while Abbe numbers were about a quarter too high, and absorption near the edge was often only half the measured."}, "notes": ["The onsets share the error of HSE06's gap. In our tests on 25 oxides of early transition metals to which it gave 2 to 4 eV, HSE06 missed the measured gap, mostly an edge of absorption, by 0.4 eV on average, and was usually too wide.", "Coordinates of k are in the reciprocal axes of the conventional cell.", "The remaining notes are on the crystal's structure and ground state.", "The gap in r²SCAN is typically 20 to 30% too narrow, by our tests."], "values": {"refractive_index_at_long_wavelengths": 2.13, "electronic_permittivity": 4.56, "refractive_index_at_589_nm": 2.2, "birefringence_at_long_wavelengths": 0.006, "birefringence_at_589_nm": 0.006, "abbe_number": 23, "onset_of_direct_absorption_at_1_per_μm_eV": 3.89, "onset_above_band_gap_eV": 0.33, "onset_of_direct_absorption_at_10_per_μm_eV": 4.45, "direct_absorption_at_589_nm_per_μm": 0, "efficiency_of_an_ideal_solar_cell_0.5_μm_thick_by_direct_absorption_percent": 0.2}, "structure": {"cell": {"a": 7.921, "b": 8.026, "c": 12.522, "beta": 108.39}, "sites": [["Sr", "4g", 0, 0.2485, 0], ["Sr", "8j", 0.1702, 0.2495, 0.3396], ["Zr", "4i", 0.3343, 0, 0.1664], ["Ti", "2c", 0, 0, 0.5], ["Ti", "2d", 0, 0.5, 0.5], ["Ti", "4i", 0.1654, 0, 0.8288], ["O", "4h", 0, 0.2496, 0.5], ["O", "4i", 0.0469, 0, 0.6632], ["O", "4i", 0.0637, 0, 0.1427], ["O", "4i", 0.2601, 0, 0.5213], ["O", "4i", 0.2877, 0, 0.9939], ["O", "4i", 0.3843, 0, 0.3403], ["O", "4i", 0.3934, 0, 0.8034], ["O", "8j", 0.1644, 0.2424, 0.8313]], "relaxed_in": "r²SCAN", "starting_structure": "a calculated one from the Materials Project"}, "ground_state": {"method": "r²SCAN", "program": "dft", "energy_above_hull_meV_per_atom": 17, "magnetic_order": "none"}, "notes_on_the_results": {"notes": ["Every transition is moved up by 1.10 eV, which makes the least direct gap 3.56 eV, as in HSE06. That is also its band gap.", "The transition across r²SCAN's least direct gap, at the zone-boundary point k = (0, 0, 0.5), is forbidden or nearly so: its Kane energy 2|p|²/m is under 0.01 eV. The first transition at that point whose mean Kane energy is 1 eV or more lies 1.06 eV higher.", "Direct absorption that is under 1 per μm, but can still matter in a thick piece, begins at the least direct gap of 3.56 eV.", "Some polarisation reaches 1 per μm at 3.83 eV, and at 4.18 eV all of them do, a spread of 0.36 eV. The first polarisation lies along b and the last perpendicular to the ab plane, 90° apart.", "Up to 11 eV, the mean ε₂, smoothed by 0.1 eV, has peaks of 6.3 at 5.8 eV, 4.7 at 7.5 eV, 4.5 at 8.8 eV and 4.6 at 10.0 eV."]}, "run_times": {"this_property": ["HSE06 single point with band energies (30 atoms, 30 k-points, bands at 7 k-points): 47 s on 16 vCPUs (AMD EPYC).", "r²SCAN single point with independent-particle optics (30 atoms, 48 k-points, 264 bands, k·p interpolation between the k-points): 81 s on 16 vCPUs (AMD EPYC).", "r²SCAN single point with independent-particle optics (30 atoms, 48 k-points, 1 k-point for the optics, 102 empty bands): 21 s on 16 vCPUs (AMD EPYC).", "Together these used 40 vCPU-minutes."]}}